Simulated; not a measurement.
{"formula": "Ca2ZrWO6", "space_group": "P2_1/c", "property": "lattice thermal conductivity", "of": {"temperature_K": 300}, "method": {"name": "the phonons' Boltzmann equation with three-phonon, four-phonon and isotope scattering but none by spins, and wave-like tunnelling between branches, on forces from r²SCAN+U", "program": "The DFT code, phono3py 4.13 and FourPhonon 1.3, with our own scripts for the force constants", "known_error": "Our test against measurement left out runs that failed such a check."}, "notes": ["The crystal is taken as perfectly ordered, and any mixing of its elements on one kind of site, as in a solid solution, would usually lower the conductivity, and greatly if their masses differ widely.", "An element's sites are numbered in the order in which the structure lists them.", "Wavevectors q are in the reciprocal axes of the conventional cell.", "The values leave out spin–orbit coupling.", "The remaining notes are on the crystal's structure and ground state.", "The gap in r²SCAN+U may be too narrow, but a U on Mo or W can also open a gap in a crystal that is really a metal.", "The magnetic orders were compared without spin–orbit coupling, which is strong on W, and can change which is lowest.", "r²SCAN+U can choose the wrong magnetic order, or give one to a crystal that really has none."], "caution": "Some of these results are doubtful; see the notes after them.", "values": {"conductivity_W_per_m_K": null}, "structure": {"cell": {"a": 5.548, "b": 5.719, "c": 9.645, "beta": 125.19}, "sites": [["Ca", "4e", 0.2659, 0.0528, 0.7493], ["Zr", "2a", 0, 0, 0], ["W", "2d", 0.5, 0, 0.5], ["O", "4e", 0.1521, 0.0355, 0.2552], ["O", "4e", 0.2545, 0.7051, 0.0562], ["O", "4e", 0.3591, 0.2092, 0.0541]], "relaxed_in": "r²SCAN+U (U = 3 eV on W)", "starting_structure": "a guess, made by putting other elements into a known structure and scaling its cell"}, "ground_state": {"method": "r²SCAN+U", "program": "dft", "energy_above_hull_meV_per_atom": 57, "magnetic_order": "antiferromagnetic"}, "notes_on_the_results": {"notes": ["The conductivity isn't settled, since the fitted force constants miss the cubic forces by 38.5%, where the limit is 25%. That is a failure of the fit, which in a magnet or a metal can come of the electrons changing their state as the atoms move.", "The solution itself came to 5.61 W/(m K), as a mean over directions. That and the figures below may be far off, and count as no values. The force constants were fitted to the forces in 36 randomly displaced supercells, with Born charges found by perturbation theory with PBEsol+U, on the crystal as relaxed in that, with a U of 6.2 eV on W.", "By direction, the solution came to 5.38 W/(m K) along a, 5.29 along b and 5.50 along c, and its principal values are 5.19, 5.29 and 6.35. The lowest lies 24° from a.", "The forces are those of the antiferromagnetic state that was calculated, at 0 K. Its spins or orbitals then have less symmetry than the crystal, so the fit averages the force constants over their domains, and misses the harmonic forces by 0.9%. Heat that the spins carry is left out, and so is their scattering of phonons. That scattering would lower the lattice's part, above all where the spins are disordered. In our test at 300 K, MnF₂, MnO and MnTe, and NiO and Fe₂O₃ with a U, came out at 0.7 to 1.4 times their measured conductivities, but Cr₂O₃ at 3.4 times.", "The heat capacity is 2.66 MJ/(m³ K). In displacements as large as classical thermal motion's, the cubic forces are 17% of the harmonic ones. The strongest bonds set that figure, which says little of a loosely held atom. Over all the modes, most of which carry little heat, the phonons' widths are on average 2.0% of their frequencies. Four-phonon collisions make 5% of the scattering of those that carry the heat.", "Half of the heat is carried by phonons below 69 cm⁻¹, and nine tenths below 192, in a spectrum that reaches 777. Half is carried by free paths of over 31 nm, in modes that hold 0.68% of the heat capacity. Half is carried by phonons that are faster than 3.2 km/s, and half by those that live longer than 8.7 ps. These medians follow whichever modes still carry the heat, so more scattering can raise them.", "By frequency, in steps of 50 cm⁻¹ from zero, the shares of the heat are 23, 49, 13, 6, 4 and 2%, with 3% above 300. By branch, counted from the lowest at each wavevector, the first 6 carry 22, 25, 25, 5, 4 and 1%, and the other 54 together 19%.", "These are the 8 modes with the largest shares of the heat on this mesh of 315 wavevectors, each with its number of equivalent wavevectors, its frequency, speed and lifetime, and their joint share: branch 3 at q = (0, 1/7, 0), ×2, 57 cm⁻¹, 6.7 km/s, 23 ps, 4.2%; branch 3 at q = (1/9, 0, −2/9), ×2, 51 cm⁻¹, 6.0 km/s, 26 ps, 3.4%; branch 3 at q = (0, 0, 1/5), ×2, 61 cm⁻¹, 6.9 km/s, 19 ps, 3.4%; branch 3 at q = (1/9, 0, −1/45), ×2, 50 cm⁻¹, 6.3 km/s, 25 ps, 3.3%; branch 2 at q = (1/9, 0, −1/45), ×2, 29 cm⁻¹, 4.1 km/s, 41 ps, 2.3%; branch 2 at q = (1/9, 1/7, −1/45), ×4, 42 cm⁻¹, 3.9 km/s, 23 ps, 2.3%; branch 2 at q = (0, 0, 1/5), ×2, 29 cm⁻¹, 3.2 km/s, 58 ps, 2.3%; branch 3 at q = (1/9, 1/7, −1/45), ×4, 78 cm⁻¹, 6.3 km/s, 8.7 ps, 2.2%. The modes nearest Γ also stand for the longer waves that the mesh misses, so their shares, and those of the lowest frequencies, depend on the mesh.", "It would be 5% higher without four-phonon scattering, the same with one isotope of each element, and the same by relaxation times. Tunnelling between modes gives 9% of it, or 0.53 W/(m K), which is left out of the shares of the heat above. Our own correction for the longest sound waves, which phono3py's mesh samples poorly, gives 15% of the conductivity. In grains of 100 nm, whose walls scatter every phonon, it is 4.01 W/(m K), or 71% as much. That includes 0.54 W/(m K) of tunnelling, which was calculated again with the walls' scattering added to the modes' widths. Of the heat in those grains, tunnelling aside, half is carried below 84 cm⁻¹ and nine tenths below 229, and the lowest three branches carry 61%. With tunnelling, the conductivity within such a grain is 3.98 W/(m K) along a, 3.83 along b and 3.91 along c. Tunnelling isn't calculated again for the mean values without four-phonon scattering and with one isotope of each element, but is held at 0.53 W/(m K).", "By the fitted force constants, the lowest optical mode at Γ is 91 cm⁻¹, moving the atoms mostly along a, with 51% of its kinetic energy on W, 21% on O (12% on O2), 16% on Zr and 12% on Ca; and the lowest mode of the waves that double the cell, at q = (0, 0, 1/2), is 62 cm⁻¹, with 44% of its kinetic energy on W, 22% on Zr, 20% on O and 14% on Ca. A mode can be low because its atoms are heavy, so these shares needn't show which atom is held most loosely.", "A separate calculation of its harmonic spectrum, by frozen waves, found no imaginary mode at its own wavevectors.", "The remaining notes are on the crystal's structure and ground state.", "The lowest calculated mixture of competing phases rests on the fitted energy of W, with which that metal's compounds are usually off by 0.1 eV for each of its atoms, and seldom by over 0.3. Alloys and other metal-rich compounds of W are left out in r²SCAN+U, and one of them might lower the mixture."]}, "run_times": {"this_property": ["Drawing of randomly displaced supercells: 3 s on 4 vCPUs (AMD EPYC).", "r²SCAN+U single point, 40 runs (spin-polarised): from 86 s (160 atoms, 3 k-points) to 16 min (200 atoms, 4 k-points) on 16 vCPUs, summing to 4.6 h.", "PBEsol+U single point, 2 runs (40 atoms, 16 k-points, spin-polarised): 46 s to 1.7 min each on 4 vCPUs (Intel Xeon).", "PBEsol+U single point (40 atoms, 90 k-points, spin-polarised): 80 s on 16 vCPUs (Intel Xeon).", "PBEsol+U search for the lowest filling of the orbitals (40 atoms, 6 k-points, spin-polarised, light settings): 5.6 min on 4 vCPUs (Intel Xeon).", "PBEsol+U relaxation (40 atoms, 16 k-points, spin-polarised, 9 steps): 21 s on 16 vCPUs (AMD EPYC).", "PBEsol+U single point with band energies, 3 runs (40 atoms, 90 k-points, spin-polarised): from 39 s (bands at 27 k-points) to 2.9 min (bands at 75 k-points) on 16 vCPUs, summing to 5.0 min.", "PBEsol+U DFPT permittivity and Born charges with their ground state (40 atoms, 36 k-points, further k-points of its own for the field's response, spin-polarised): 7.8 min on 16 vCPUs (Intel Xeon).", "phono3py and FourPhonon, phonon Boltzmann transport with three-phonon scattering and randomly sampled four-phonon processes, after a fit of force constants to given forces (20 atoms, 315 three-phonon q-points): 5.1 min on 16 vCPUs (AMD EPYC).", "Together these used 79 vCPU-hours."]}}